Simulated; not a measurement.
{"material": "amorphous SiO₂/largely crystalline HfO₂ with an oxide layer of 75% Ta and 25% Ga", "family": "dipole layers between amorphous silica and largely crystalline hafnia", "design": {"dopant": "Ga", "codopant": "Ta", "share": 75}, "added_cations_1e14_per_cm2": {"Ga": 1.81, "Ta": 5.44}, "method": "Learned potentials made this structure. NEP89 quenched the two films, and PET-MAD relaxed them, and then, with every mass set to 25 u, melted the middle of the stack at 5000 K, held it at 3200 K for 4.5 ps, cooled it to 1400 K in 9 ps and then to 100 K, and relaxed it. r²SCAN at 500 eV (PAW, Γ point, dipole correction) then relaxed it for up to 12 steps, towards 0.12 eV/Å. Atoms tagged 0 stayed where the potentials put them, and those tagged 2 moved as one body. The undoped stacks' and crystalline oxides' values were calculated beforehand in the DFT code, with the same PAW files. A threshold shift is the vacuum step of a blank, which is the same stack with a layer of HfO₂, less this stack's.", "check_against_measurements": "This method missed its check: for six elements, differences between mean shifts were 0.32 V off, where 0.25 was allowed and predicting no change gives 0.44. That supports a large change's direction, and not its size. The other quantities are unchecked. No measured shift was compared for Ga.", "limits": "There is no silicon channel, gate metal or fixed charge, and the layer was put at the interface by hand. The potentials have no explicit long-range electrostatics. PET-MAD's energies favour large dipoles more than r²SCAN's do, so it probably exaggerates differences between layers. The slab's free faces can set its gap. The melt's height is fixed by an assumed volume for each oxide, which the added thickness mostly repeats.", "note": "This is one small glass. Its step scatters from glass to glass by 0.6 to 1.2 V, depending on the layer, so only the mean of many is a prediction. A state's shares are as the DFT code divides it among the atoms, and another division would give other shares.", "zero_of_the_shifts": "The blank only adds HfO₂ to HfO₂, which should shift nothing, yet its vacuum step lies 0.26 ± 0.05 V from that of the stack with no layer, for an unknown cause. So the zero of these shifts is unsure by about that much, and those from the blank were mostly more negative than the measured ones. This layer's mean shift is negative from the blank and positive from the stack with no layer, so the calculation doesn't show which way it moves a threshold.", "threshold_shift_of_all_cells_V": {"mean": -0.124, "standard_error": 0.075, "cells": 127, "mean_from_the_stack_with_no_layer": 0.145}, "r2SCAN": {"vacuum_step_hafnia_less_silica_eV": -1.159, "slab_gap_eV": 3.745, "highest_filled_state_shares": {"Si": 0.0, "O": 0.94, "Hf": 0.01, "Ta": 0.0, "Ga": 0.05}, "lowest_empty_state_shares": {"Si": 0.01, "O": 0.35, "Hf": 0.08, "Ta": 0.57, "Ga": 0.0}, "threshold_shift_V": -0.237, "largest_force_left_eV_per_angstrom": 0.108, "dopants": {"Ga": {"effective_coordination_number": 3.69, "oxygen_bond_angstrom": 1.829, "share_of_its_oxygens_on_Si": 0.57, "share_of_its_oxygens_on_Hf": 0.43}, "Ta": {"effective_coordination_number": 4.64, "oxygen_bond_angstrom": 1.912, "share_of_its_oxygens_on_Si": 0.2, "share_of_its_oxygens_on_Hf": 0.68}}, "Si_O_Si_bridges": 43, "oxygens_on_one_Si": 10, "O_O_bonds": 0}, "structure_from_the_learned_potentials": {"cell_angstrom": [10.5, 10.5, 29.0], "elements": "Si O O Si O O O O O O O O O O Si O O O O Si O Si O Si O O O Si O O Si O Si Si O O O O O Si O O Si Si Si Si Si O O O O O O Si Si O O O Si Si Si Si O O O O O O Si Si O O O O Hf O O Hf Hf O O Hf O O O O O Hf Hf O O Hf Hf O O Hf O O O O O Hf O O O Hf Hf Hf O O Hf O O O Hf O O O O O O O O Hf O Hf Hf Hf Hf O O O O O O O O Hf Hf Hf Hf O O O O O Ta Ga O Ta O O O O O O O O O Ta Ga O O Ta O O Ta Ta O O", "tags": "10011111001101001000000010101101100110010001010000011001001111001111100122122122222111111222112121112121222112121222112211221121211122121222111111111111111111111111111111", "positions_angstrom": [[4.798, 4.771, 9.465], [6.033, 1.217, 6.137], [3.886, 8.082, 8.453], [4.071, 3.238, 13.499], [3.124, 0.002, 12.055], [9.782, 5.702, 12.364], [9.864, 0.717, 9.867], [5.913, 3.558, 9.728], [4.447, 2.524, 7.864], [1.002, 2.716, 5.101], [3.875, 2.646, 12.026], [7.816, 1.946, 10.897], [8.086, 0.843, 7.823], [1.689, 7.32, 9.595], [3.244, 1.565, 8.394], [6.092, 9.52, 7.67], [9.995, 3.132, 11.546], [9.304, 9.105, 7.872], [6.905, 5.936, 5.866], [1.547, 9.244, 5.704], [5.449, 5.414, 8.116], [9.769, 4.477, 8.333], [0.288, 3.91, 7.233], [2.596, 6.413, 5.827], [6.234, 7.29, 14.72], [10.462, 9.365, 5.425], [7.707, 9.9, 10.078], [6.982, 0.121, 6.84], [5.689, 3.198, 13.846], [3.809, 4.846, 13.353], [2.14, 1.703, 5.715], [7.732, 4.503, 11.349], [3.843, 5.875, 12.099], [4.805, 9.402, 8.64], [7.857, 9.764, 5.771], [8.664, 3.519, 9.064], [3.121, 4.793, 9.273], [8.753, 5.523, 7.643], [1.642, 5.239, 5.229], [3.802, 1.222, 11.279], [5.622, 3.816, 5.965], [9.032, 7.354, 5.808], [8.516, 5.862, 6.079], [9.411, 1.635, 11.187], [4.952, 2.414, 6.313], [10.301, 1.077, 14.103], [9.152, 8.893, 6.237], [4.192, 6.049, 5.808], [2.104, 0.169, 5.163], [2.278, 7.878, 5.122], [9.487, 4.816, 5.218], [2.94, 1.699, 9.953], [2.231, 5.76, 11.526], [5.515, 5.344, 6.48], [2.284, 7.912, 8.205], [5.304, 9.055, 10.115], [2.138, 6.531, 7.382], [2.01, 1.713, 7.351], [8.8, 10.354, 8.931], [1.828, 5.683, 9.866], [9.055, 4.299, 12.28], [7.457, 3.397, 10.194], [3.814, 0.082, 8.231], [1.738, 9.137, 7.308], [0.38, 5.047, 9.456], [3.134, 2.404, 14.481], [4.856, 5.562, 10.879], [5.383, 0.888, 10.916], [6.301, 10.035, 10.906], [0.465, 4.179, 5.643], [3.65, 2.209, 5.366], [4.358, 7.298, 12.626], [7.338, 10.248, 23.833], [2.09, 3.236, 23.85], [4.984, 8.533, 19.619], [2.09, 10.241, 23.838], [4.533, 6.733, 23.9], [1.662, 8.464, 19.777], [5.962, 3.237, 22.359], [9.777, 3.24, 23.896], [7.337, 3.244, 23.826], [0.717, 10.242, 22.367], [9.779, 6.744, 23.89], [2.048, 7.992, 17.897], [2.462, 5.142, 18.358], [0.325, 2.503, 14.804], [3.639, 3.265, 20.414], [6.99, 5.198, 19.619], [0.266, 1.475, 19.19], [2.09, 6.744, 23.849], [4.533, 3.231, 23.894], [0.719, 3.243, 22.376], [3.301, 5.19, 20.129], [5.089, 1.427, 18.627], [10.102, 4.991, 22.081], [3.151, 8.595, 16.341], [2.126, 8.489, 21.887], [4.982, 5.013, 18.777], [8.748, 1.78, 18.892], [6.101, 10.152, 20.291], [7.374, 8.491, 21.882], [2.06, 1.919, 16.124], [10.101, 8.493, 22.075], [3.467, 8.913, 14.323], [2.129, 4.994, 21.894], [8.632, 8.492, 23.464], [3.382, 1.484, 23.472], [6.918, 1.382, 19.641], [0.944, 6.499, 20.181], [7.376, 4.999, 21.878], [3.456, 1.412, 19.86], [4.533, 10.234, 23.897], [8.872, 4.97, 19.182], [9.779, 10.242, 23.89], [8.629, 1.492, 23.461], [7.373, 1.492, 21.875], [1.188, 8.603, 15.705], [6.115, 6.874, 20.313], [10.101, 1.495, 22.077], [4.846, 1.485, 22.075], [3.383, 9.808, 19.889], [1.049, 8.171, 12.705], [4.851, 4.988, 22.084], [3.382, 8.483, 23.472], [7.255, 0.182, 17.709], [10.23, 4.356, 15.606], [8.629, 4.991, 23.464], [0.304, 4.897, 18.877], [5.963, 10.237, 22.364], [0.595, 3.264, 20.13], [6.974, 6.518, 17.885], [0.908, 5.442, 14.526], [2.126, 1.496, 21.887], [4.85, 8.485, 22.082], [9.017, 0.615, 15.037], [7.339, 6.743, 23.843], [0.775, 10.364, 20.251], [0.72, 6.742, 22.372], [5.968, 6.738, 22.369], [3.385, 4.985, 23.477], [5.344, 0.389, 16.768], [10.284, 8.595, 18.687], [3.421, 3.335, 16.699], [6.478, 3.265, 20.193], [3.309, 0.277, 16.428], [8.322, 5.356, 15.504], [0.07, 7.912, 17.019], [2.044, 9.546, 13.227], [4.878, 8.974, 17.641], [8.611, 1.218, 16.801], [1.197, 0.304, 14.315], [10.442, 0.85, 17.22], [6.55, 1.892, 15.95], [8.771, 8.09, 16.223], [6.4, 9.432, 12.415], [8.58, 3.082, 16.411], [0.63, 3.535, 17.234], [3.745, 6.626, 16.246], [8.526, 3.678, 13.75], [5.302, 8.604, 13.727], [0.799, 6.452, 13.013], [5.867, 4.731, 16.108], [9.772, 0.858, 12.573], [4.074, 4.997, 17.108], [2.141, 1.602, 18.428], [10.469, 6.029, 17.109], [7.406, 6.818, 16.155], [7.007, 3.564, 15.124], [3.518, 7.222, 20.013], [5.712, 9.838, 15.113]]}, "structure_after_r2SCAN": {"cell_angstrom": [10.5, 10.5, 29.0], "elements": "Si O O Si O O O O O O O O O O Si O O O O Si O Si O Si O O O Si O O Si O Si Si O O O O O Si O O Si Si Si Si Si O O O O O O Si Si O O O Si Si Si Si O O O O O O Si Si O O O O Hf O O Hf Hf O O Hf O O O O O Hf Hf O O Hf Hf O O Hf O O O O O Hf O O O Hf Hf Hf O O Hf O O O Hf O O O O O O O O Hf O Hf Hf Hf Hf O O O O O O O O Hf Hf Hf Hf O O O O O Ta Ga O Ta O O O O O O O O O Ta Ga O O Ta O O Ta Ta O O", "tags": "10011111001101001000000010101101100110010001010000011001001111001111100122122122222111111222112121112121222112121222112211221121211122121222111111111111111111111111111111", "positions_angstrom": [[4.83, 4.801, 9.48], [6.033, 1.217, 6.137], [3.886, 8.082, 8.453], [4.341, 3.366, 13.401], [3.324, 0.121, 12.016], [9.986, 5.839, 12.221], [9.909, 0.776, 9.819], [5.96, 3.608, 9.764], [4.447, 2.524, 7.864], [1.002, 2.716, 5.101], [4.108, 2.771, 11.928], [7.916, 2.037, 10.961], [8.086, 0.843, 7.823], [1.675, 7.339, 9.589], [3.244, 1.565, 8.394], [6.092, 9.52, 7.67], [10.131, 3.264, 11.386], [9.304, 9.105, 7.872], [6.905, 5.936, 5.866], [1.547, 9.244, 5.704], [5.449, 5.414, 8.116], [9.769, 4.477, 8.333], [0.288, 3.91, 7.233], [2.596, 6.413, 5.827], [6.542, 7.464, 14.537], [10.462, 9.365, 5.425], [7.766, 9.93, 10.046], [6.982, 0.121, 6.84], [5.959, 3.432, 13.708], [3.955, 4.948, 13.296], [2.14, 1.703, 5.715], [7.884, 4.64, 11.233], [3.949, 5.999, 12.069], [4.805, 9.402, 8.64], [7.857, 9.764, 5.771], [8.68, 3.483, 9.016], [3.15, 4.807, 9.311], [8.753, 5.523, 7.643], [1.642, 5.239, 5.229], [3.933, 1.343, 11.203], [5.622, 3.816, 5.965], [9.032, 7.354, 5.808], [8.516, 5.862, 6.079], [9.537, 1.748, 11.127], [4.952, 2.414, 6.313], [10.598, 1.356, 14.022], [9.152, 8.893, 6.237], [4.192, 6.049, 5.808], [2.104, 0.169, 5.163], [2.278, 7.878, 5.122], [9.487, 4.816, 5.218], [2.953, 1.773, 9.946], [2.327, 5.88, 11.516], [5.515, 5.344, 6.48], [2.284, 7.912, 8.205], [5.341, 9.08, 10.115], [2.138, 6.531, 7.382], [2.01, 1.713, 7.351], [8.844, 10.378, 8.909], [1.851, 5.706, 9.865], [9.235, 4.451, 12.132], [7.513, 3.45, 10.193], [3.814, 0.082, 8.231], [1.738, 9.137, 7.308], [0.404, 5.071, 9.435], [3.506, 2.462, 14.408], [4.933, 5.679, 10.834], [5.465, 0.981, 10.694], [6.352, 10.119, 10.818], [0.465, 4.179, 5.643], [3.65, 2.209, 5.366], [4.476, 7.417, 12.602], [7.755, 10.632, 23.718], [2.507, 3.62, 23.735], [5.356, 8.891, 19.57], [2.507, 10.625, 23.723], [4.95, 7.117, 23.784], [2.016, 8.845, 19.659], [6.38, 3.621, 22.244], [10.194, 3.624, 23.781], [7.754, 3.628, 23.711], [1.134, 10.626, 22.251], [10.196, 7.128, 23.775], [2.389, 8.298, 17.805], [2.845, 5.475, 18.277], [0.618, 2.795, 14.714], [4.084, 3.614, 20.34], [7.369, 5.558, 19.486], [0.651, 1.883, 19.059], [2.507, 7.128, 23.734], [4.951, 3.615, 23.779], [1.136, 3.627, 22.26], [3.746, 5.534, 20.015], [5.458, 1.787, 18.508], [10.52, 5.375, 21.966], [3.499, 8.926, 16.284], [2.543, 8.873, 21.772], [5.372, 5.33, 18.626], [9.132, 2.101, 18.785], [6.482, 10.536, 20.186], [7.791, 8.875, 21.766], [2.377, 2.164, 16.045], [10.518, 8.877, 21.96], [3.655, 9.113, 14.244], [2.546, 5.378, 21.778], [9.049, 8.876, 23.348], [3.799, 1.868, 23.357], [7.292, 1.753, 19.53], [1.289, 6.905, 20.082], [7.793, 5.383, 21.762], [3.827, 1.776, 19.753], [4.95, 10.618, 23.782], [9.248, 5.308, 19.073], [10.196, 10.626, 23.774], [9.046, 1.876, 23.346], [7.79, 1.876, 21.76], [1.522, 8.925, 15.625], [6.511, 7.231, 20.187], [10.519, 1.879, 21.962], [5.263, 1.869, 21.96], [3.76, 10.178, 19.784], [1.173, 8.394, 12.628], [5.268, 5.372, 21.969], [3.799, 8.867, 23.357], [7.616, 0.505, 17.618], [10.544, 4.645, 15.584], [9.046, 5.375, 23.349], [0.684, 5.282, 18.816], [6.381, 10.621, 22.249], [1.008, 3.64, 20.042], [7.357, 6.782, 17.716], [1.15, 5.72, 14.437], [2.543, 1.88, 21.772], [5.267, 8.869, 21.966], [9.334, 0.875, 14.967], [7.756, 7.127, 23.728], [1.171, 10.775, 20.122], [1.137, 7.126, 22.257], [6.386, 7.122, 22.254], [3.802, 5.369, 23.362], [5.696, 0.65, 16.692], [10.631, 8.996, 18.558], [3.628, 3.734, 16.472], [6.88, 3.631, 20.075], [3.637, 0.558, 16.408], [8.662, 5.609, 15.335], [0.383, 8.248, 16.911], [2.211, 9.72, 13.202], [5.244, 9.282, 17.608], [8.979, 1.515, 16.712], [1.481, 0.576, 14.244], [10.842, 1.192, 17.099], [6.867, 2.104, 15.781], [9.105, 8.356, 16.058], [6.492, 9.655, 12.365], [8.865, 3.364, 16.301], [0.897, 3.844, 17.236], [4.123, 6.958, 16.152], [8.728, 3.837, 13.599], [5.464, 8.741, 13.653], [0.95, 6.664, 12.9], [6.196, 4.996, 15.98], [10.042, 1.058, 12.512], [4.41, 5.315, 16.972], [2.533, 1.989, 18.309], [10.823, 6.36, 17.03], [7.742, 7.076, 15.975], [7.292, 3.794, 14.98], [3.895, 7.573, 19.921], [5.854, 9.929, 15.109]]}, "run_times": ["melt and quench of 2 cells with the learned potential PET-MAD, 64 runs (170 atoms): 2,412 to 5,219 s each on 4 vCPUs (AMD EPYC, Intel Xeon).", "r²SCAN relaxation, 128 runs (170 atoms): 120 to 754 s each on 16 vCPUs (AMD EPYC, Intel Xeon).", "HSE06 single point, 4 runs (170 atoms): 473 to 785 s each on 16 vCPUs (AMD EPYC, Intel Xeon)."]}